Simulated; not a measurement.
{"formula": "Rb3AlP2", "space_group": "Ibam", "property": "relaxed structure and formation energy", "method": {"name": "r²SCAN+rVV10", "program": "dft", "known_error": "On compounds with a large volume per atom in our tests, it missed measured formation enthalpies by 0.06 eV per atom and volumes by 1.7% on average. Its competing phases and elements may have used any of our builds. Put on one zero, their energies agreed within 0.13 meV per atom in nine of ten, but about one magnetic run in fifty ended in another state."}, "notes": ["A learned potential took the relaxation's first steps, and DFT finished it. No distortion of lower symmetry was looked for, except any that an order of spins or orbitals brings, so the crystal may be unstable against one.", "The hull is built from a list of measured and predicted phases of these elements, in the same method. Most of those were relaxed by a learned potential and then loosely by DFT, which in a few left the potential's cell as it was.", "A label such as Rb1 counts that element's sites, in the structure's order.", "The formation energy is relative to bcc Rb, fcc Al and black P (measured enthalpies usually start from red P or else from white P, which lies higher)."], "caution": "Some of these results are doubtful; see the notes after them.", "values": {"formation_energy_eV_per_atom": -0.599, "energy_above_hull_meV_per_atom": 12, "cohesive_energy_eV_per_atom": 2.82, "band_gap_eV": 0.88, "gap_is_direct": true, "least_direct_gap_eV": 0.88, "density_g_per_cm3": 3.06, "volume_Å3_per_atom": 31.24, "magnetic_order": "none", "dimensions_of_bonding": 3, "is_polar": false, "nearest_neighbours_Å": {"Al–P": 2.45, "Rb–Rb": 3.26, "Rb–P": 3.31}, "neighbours": {"Rb1": "6 Rb (2 at 3.26 and 4 at 3.82 Å) and 4 P at 3.34 Å", "Rb2": "4 P (1 at 3.31, 1 at 3.53 and 2 at 3.55 Å), 2 Al at 3.52 Å and 4 Rb (2 at 3.82 and 2 at 3.89 Å) [1 more P at 3.90 Å]", "Al": "4 P at 2.45 Å [AlP₄ tetrahedron, angles 97 to 118°]", "P": "2 Al at 2.45 Å (83° apart) and 6 Rb at 3.31 to 3.55 Å"}, "shortest_distances_of_other_pairs_Å": {"Al–Al": 3.26}, "lowest_mixture_of_other_formulas": [{"formula": "Rb6AlP3", "space_group": "P2_1/m", "share_of_atoms": 0.556, "formation_energy_eV_per_atom": -0.518, "structure_is_by_analogy": true}, {"formula": "Rb3Al2P3", "space_group": "P2_1/m", "share_of_atoms": 0.444, "formation_energy_eV_per_atom": -0.727, "structure_is_by_analogy": true}], "energy_above_that_mixture_meV_per_atom": 12}, "structure": {"cell": {"a": 7.895, "b": 14.56, "c": 6.522}, "sites": [["Rb", "4a", 0, 0, 0.25], ["Rb", "8j", 0.2143, 0.3202, 0], ["Al", "4b", 0.5, 0, 0.25], ["P", "8j", 0.1677, 0.5866, 0]], "relaxed_in": "r²SCAN+rVV10", "before_relaxation": {"source": "a calculated one, made by putting other elements into a structure from the Materials Project or the Crystallography Open Database and relaxing it with the learned potential PET-OMat", "space_group": "Ibam", "cell": {"a": 8.066, "b": 14.834, "c": 6.637}, "sites": [["Rb", "4a", 0, 0, 0.25], ["Rb", "8j", 0.1992, 0.3187, 0], ["Al", "4b", 0.5, 0, 0.25], ["P", "8j", 0.1681, 0.584, 0]]}}, "notes_on_the_results": {"notes": ["Through its 4 P, Al shares edges with 2 Al. That count leaves out Rb.", "Another structure of this formula, one built by analogy with a form of Cs₃AlP₂, in space group P2_1/c, lies 1 meV per atom below the crystal, which counts as a tie, and its volume is about 10% larger.", "The relaxed crystal is itself among the listed phases, one built by analogy with a form of Na₃AlP₂.", "No moments survive from a start with parallel spins.", "The band gap is direct, at Γ.", "At its size, the gap in r²SCAN+rVV10 is typically 20 to 40% too narrow, by our tests, and can be under half the real one."]}, "run_times": {"relaxation_and_ground_state": ["The learned potential PET-MAD, first guess at the structure, which DFT may not use (12 atoms): 10 s on 4 vCPUs (AMD EPYC).", "r²SCAN+rVV10 single point, 2 runs (12 atoms): 13 s (32 k-points, spin-polarised) and 20 s (120 k-points) on 4 vCPUs.", "r²SCAN+rVV10 relaxation (12 atoms, 48 k-points, 6 steps): 14 s on 4 vCPUs (Intel Xeon 6975P-C).", "r²SCAN+rVV10 single point with band energies, 2 runs (12 atoms, 72 k-points): 8 s (bands at 9 k-points) and 16 s (bands at 80 k-points) on 4 vCPUs (AMD EPYC 9R45).", "Together these used 5.4 vCPU-minutes."]}}